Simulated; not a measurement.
{"material": "amorphous Ge₂₃In₁₇Se₆₀", "nominal_atomic_percent": {"Ge": 23.0, "In": 17.0, "Se": 60.0}, "how_its_cells_were_made": "A learned potential (a NEP) cooled 6 melts of about 100 atoms (starting temperature 1200 K) at 0.7 to 6.3 K/ps, under 0.3 GPa, and another, PET-MAD, annealed them. VASP, in r²SCAN+rVV10 without spin, then relaxed each glass's atoms and volume at 0 K. The melts were cooled under a load, which was chosen to bring six trial glasses near their measured densities. So fast a quench leaves more disorder than a real glass has, and the composition may really crystallise or unmix.", "cells": 6, "density": {"method": "The volume that VASP's r²SCAN+rVV10 gave after the learned potential's quench.", "known_error": "It was about 4% under the measured density in 32 chalcogenide glasses and films.", "g_per_cm3": 4.9}, "thermal_conductivity": {"method": "Calculated by the harmonic theory of Allen and Feldman, in r²SCAN+rVV10 without spin, by our plane-wave PAW DFT code. That relaxed each cell's atoms again at its volume, to 0.003 eV/Å, and found its force constants by perturbation theory, at 300 eV and Γ. They were interpolated to 4×4×4 wavevectors, with the long-ranged forces of the Born charges. A mode's diffusivity sums its couplings to the others by the heat flux, and we gave that sum's delta function a Gaussian's standard deviation of 0.4 to 0.43 meV, which is four spacings of the lower half of the modes. The modes have Bose–Einstein statistics, and the structure is frozen at every temperature. Anharmonicity, the long free paths of sound waves, any electrons' heat and a film's interfaces are left out.", "known_error": "It usually reads low, and it failed its check on changes. For about 35 chalcogenide glasses and films at room temperature, it gave a median of about 0.75 of the measured value, and 0.6 to 1.15 for eight in ten. Most bulk selenides read about 0.7, as did Ge₂Sb₂Te₅, the best-measured film, while one laboratory's films and two Te-rich glasses mostly read high. It followed the changes among bulk Ge–Ga–Se glasses, but among like tellurides it did worse than assuming none. Other temperatures are unchecked, and many such glasses soften or crystallise below 600 K.", "numerical_tests": "In tests on about ten chalcogenide cells, another k-point moved the value at 300 K by up to 4%, and the recommended 500 eV by about 1% at most. Leaving out the Born charges' forces lowered it by 2 to 6%. VASP's force constants, with our own sum, gave 7% more in one cell. Twice the atoms moved GeSe₂'s by −1 ± 3%.", "at_300_k_w_per_m_k": 0.185, "its_standard_error_over_the_cells": 0.003, "by_cell_at_300_k_w_per_m_k": {"1": 0.183, "2": 0.201, "3": 0.177, "4": 0.181, "5": 0.182, "6": 0.185}, "thermal_diffusivity_at_300_k_mm2_per_s": 0.132, "by_temperature_w_per_m_k": {"100 K": 0.163, "150 K": 0.175, "200 K": 0.181, "250 K": 0.183, "300 K": 0.185, "400 K": 0.186, "500 K": 0.187, "600 K": 0.187}}, "minimum_thermal_conductivity": {"method": "Cahill and Pohl's formula, for comparison, with the speeds of sound from Voigt's averages of VASP's r²SCAN+rVV10 elastic constants. For those a learned potential proposed how the ions follow a strain.", "known_error": "It reads high. For about 35 chalcogenides, the value at 300 K was a median 1.3 times the measured one, and 1.1 to 2.1 for eight in ten. Such cells' Young's moduli average about 14% under the measured ones, so the speeds are probably a little low.", "longitudinal_and_transverse_speeds_km_per_s": [2.64, 1.42], "at_300_k_w_per_m_k": 0.32, "at_high_temperature_w_per_m_k": 0.33}, "thermodynamics": {"method": "Our harmonic sums over the same r²SCAN+rVV10 modes of our DFT code, at constant volume.", "known_error": "They weren't checked against measurements. They leave out anharmonicity, expansion, the glass transition and the configurational entropy.", "heat_capacity_j_per_g_k": {"100 K": 0.212, "150 K": 0.251, "200 K": 0.269, "250 K": 0.279, "300 K": 0.285, "400 K": 0.29, "500 K": 0.293, "600 K": 0.295}, "vibrational_entropy_at_300_k_j_per_k_and_mole_of_atoms": 41.0, "zero_point_energy_mev_per_atom": 25.7}, "vibrations": {"method": "Our sums over the same harmonic r²SCAN+rVV10 modes and Allen–Feldman diffusivities of our DFT code, with the cells pooled. A participation ratio is 1 where all atoms share a mode's energy equally.", "known_error": "They weren't checked against measurements. In four cells of various glasses, VASP's wavenumbers agreed within about 5 cm⁻¹ (root mean square). So small a cell describes the lowest band poorly, and overstates a localised mode's participation ratio.", "columns": ["per cent of the modes", "their mean diffusivity in mm²/s", "per cent of the conductivity at 300 K", "their mean participation ratio at Γ", "per cent of the infrared intensity at Γ, by the Born charges of every cell"], "by_wavenumber_per_cm": {"0 to 20": [1.4, 0.703, 7.9, 0.4, 0.1], "20 to 40": [7.5, 0.334, 19.9, 0.45, 1.3], "40 to 60": [11.0, 0.233, 20.2, 0.46, 2.5], "60 to 80": [11.1, 0.18, 15.7, 0.46, 3.4], "80 to 100": [9.6, 0.14, 10.5, 0.45, 3.9], "100 to 120": [7.5, 0.107, 6.2, 0.4, 4.6], "120 to 140": [5.6, 0.081, 3.5, 0.28, 6.0], "140 to 160": [6.0, 0.06, 2.7, 0.21, 9.6], "160 to 180": [7.7, 0.068, 3.9, 0.23, 14.4], "180 to 200": [8.5, 0.061, 3.8, 0.26, 13.1], "200 to 220": [6.9, 0.049, 2.5, 0.21, 10.6], "220 to 240": [4.7, 0.035, 1.2, 0.13, 7.5], "240 to 260": [3.4, 0.032, 0.8, 0.09, 7.1], "260 to 280": [3.1, 0.022, 0.5, 0.08, 5.5], "280 to 300": [3.3, 0.02, 0.4, 0.06, 5.6], "300 to 320": [2.4, 0.013, 0.2, 0.05, 3.7], "320 to 340": [0.3, 0.015, 0.0, 0.04, 0.8]}}, "dielectric_response": {"method": "Perturbation theory in r²SCAN+rVV10 by our DFT code, on one shifted k-point, with the ions' part from the harmonic modes at Γ. One soft mode can dominate that part in a cell, so these are medians over every cell.", "known_error": "These weren't checked against measurements, and defect levels in a quenched cell's gap can inflate them. In 99 chalcogenide cells the electronic constant was a median 6% above that of a method in VASP, and the static one 9%. In cell 6, the program warned that the k-points may be too few for this response.", "electronic_dielectric_constant": 8.03, "static_dielectric_constant": 15.3, "mean_born_charges_e": {"Ge": 2.37, "In": 3.03, "Se": -1.77}}, "notes_on_the_results": {"remarks": ["3 of the 6 melts showed Bragg peaks at first, and ended amorphous only when cooled again, faster."]}, "run_times": ["r²SCAN+rVV10 relaxation, perturbation theory with a field and Allen–Feldman sums in our DFT code, 6 runs (96 to 104 atoms): 903 to 1,284 s each on 16 vCPUs (AMD EPYC)."]}